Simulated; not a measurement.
{"formula": "Ba2Pt3SbO12", "space_group": "R-3m", "property": "magnetic ordering temperature, exchange couplings and magnons", "method": {"name": "r²SCAN linear response, with a classical Monte Carlo", "program": "The DFT code and UppASD 6.0.2"}, "notes": ["These values belong to the calculated collinear order, which may well not be the real one, and another order would have others.", "The spins are turned slightly, with all the electrons free to relax, and the energy is mapped on E = −Σ J e·e over pairs of unit vectors, so a positive J favours parallel spins.", "The Curie–Weiss temperature is much rougher than an ordering temperature, and can have the wrong sign where couplings compete.", "A coupling's neighbours are the number of such pairs that an atom of its first site has, on average.", "An element's sites are numbered as they come in the structure.", "The values leave out spin–orbit coupling.", "The remaining notes are on the crystal's structure and ground state.", "Without a U, r²SCAN can turn an insulating oxide or halide with moments into a metal.", "The magnetic orders were compared without spin–orbit coupling, which is strong on Pt, and can change which is lowest.", "r²SCAN can give a metal moments that are too large, or that the real one lacks, and can choose the wrong order."], "caution": "Some of these results are doubtful; see the notes after them.", "structure": {"cell": {"a": 7.027, "c": 17.727}, "sites": [["Ba", "6c", 0, 0, 0.3751], ["Pt", "9d", 0.5, 0, 0.5], ["Sb", "3a", 0, 0, 0], ["O", "18h", 0.1407, 0.8593, 0.1919], ["O", "18h", 0.1406, 0.8594, 0.9439]], "relaxed_in": "r²SCAN", "starting_structure": "a calculated one from the Alexandria database"}, "values": {"curie_temperature_K": 132, "mean_field_temperature_K": 253, "curie_weiss_temperature_K": 253, "model_keeps_the_order": true, "magnon_bandwidth_meV": 249, "spin_wave_stiffness_meV_Å2": 175, "exchange_stiffness_pJ_per_m": 0.83, "mean_spins_with_what_they_induce_μB": {"Pt": 1.0}, "chief_couplings": [{"pair": "Pt–Pt", "distance_Å": 3.51, "neighbours": 4, "J_meV": 16.6}, {"pair": "Pt–Pt", "distance_Å": 6.09, "neighbours": 4, "J_meV": -3.1}, {"pair": "Pt–Pt", "distance_Å": 6.25, "neighbours": 4, "J_meV": 1.2}, {"pair": "Pt–Pt", "distance_Å": 7.03, "neighbours": 4, "J_meV": 2.8}, {"pair": "Pt–Pt", "distance_Å": 7.03, "neighbours": 2, "J_meV": 0.7}, {"pair": "Pt–Pt", "distance_Å": 10.54, "neighbours": 4, "J_meV": -1.5}]}, "ground_state": {"method": "r²SCAN", "program": "dft", "energy_above_hull_meV_per_atom": 78, "magnetic_order": "ferromagnetic"}, "notes_on_the_results": {"notes": ["An oxide or a halide without a gap is often a false metal, whose couplings can be far from the real crystal's.", "In this calculation it is a metal. The moment on O1 (0.25 μB) counts as induced, and not as a spin. Induced moments are by Hirshfeld's partitioning.", "All of one atom's couplings add up to: Pt +65.4 meV. The model fades them out between 12 and 24 Å, and each sum is of the faded ones, though the chief couplings are given whole.", "In the model this order is stable against every small turn, so no spiral, canting or other order lies lower.", "Moments this small change their size as they turn, which the model leaves out, so the temperatures may be wrong by a factor of two or more.", "The magnons are from linear spin-wave theory without anisotropy. Their stiffness is the geometric mean of three principal values that run from 160 to 220 meV Å². The higher magnons would be broadened by the electrons' spin flips. The model holds these small moments at a fixed size, so its magnons may be far off.", "The response is on a k-mesh of 343 points, with a smearing of 0.1 eV.", "A metal's distant couplings converge slowly. In our test on 142 metals of up to 16 atoms, by the force theorem, a k-mesh 1.5 times as fine, with the couplings faded out by 36 Å, changed the mean-field temperature by a median 1%. It changed those stiffnesses and magnon speeds that we would give as values by a median 3%, and one in ten by over 14%, and it reversed the order's stability against small turns in 9 of the metals.", "The remaining notes are on the crystal's structure and ground state.", "Spin–orbit coupling takes the ground state's density of states at the Fermi level from 0.28 to 0.36 per eV per atom."]}, "run_times": {"this_property": ["r²SCAN single point (18 atoms, 4×4×4 k-mesh, spin-polarised, light settings): 14 s on 4 vCPUs (Intel Xeon).", "r²SCAN single point with exchange couplings (18 atoms, 7×7×7 k-mesh, spin-polarised): 10 min on 8 vCPUs (Intel Xeon).", "UppASD, classical Heisenberg Monte Carlo temperature scan with the model's ground state and spin waves (3 spins and 1,026 couplings per cell, supercells of some thousands of spins): 2.9 min on 2 vCPUs (AMD EPYC).", "Together these used 90 vCPU-minutes."]}}